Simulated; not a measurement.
{"formula": "Zr4Cu3Au", "space_group": "Pmm2", "property": "magnetic moments under pressure", "method": {"name": "r²SCAN, from cells of slightly less and more volume with the shape and atoms relaxed, at 0 K", "program": "dft", "known_error": "In our tests of r²SCAN on three strongly magnetic metals, the net moment's fall with pressure was within 12% of the measured one in two of them, but three times too small in YFe₂, and in 29 crystals whose d ln m/d ln V was 1 or more, another meta-GGA found no magnetic order in half, and typically differed by a factor of two in the rest."}, "notes": ["The values leave out spin–orbit coupling."], "caution": "Some of these results are doubtful; see the notes after them.", "values": {"log_moment_slope_with_log_volume": null, "hydrostatic_bulk_modulus_GPa": 126}, "structure": {"cell": {"a": 3.302, "b": 4.17, "c": 10.564}, "sites": [["Zr", "1a", 0, 0, 0], ["Zr", "1b", 0, 0.5, 0.3213], ["Zr", "1c", 0.5, 0, 0.5142], ["Zr", "1d", 0.5, 0.5, 0.8042], ["Cu", "1a", 0, 0, 0.7305], ["Cu", "1b", 0, 0.5, 0.59], ["Cu", "1c", 0.5, 0, 0.2439], ["Au", "1d", 0.5, 0.5, 0.0923]], "relaxed_in": "r²SCAN", "starting_structure": "a calculated one from the Alexandria database"}, "ground_state": {"method": "r²SCAN", "program": "dft", "energy_above_hull_meV_per_atom": 53, "magnetic_order": "ferromagnetic", "kind_of_order_is_decided_in_this_method": false}, "notes_on_the_results": {"notes": ["With 2% less and more volume (steps of 0.02 in ln V), and the shape and atoms relaxed, in the same magnetic order, the pressure changes by +2.63 and −2.41 GPa, which is a bulk modulus of 126 GPa. Each 1% of volume changes a by 0.51%, b by 0.29% and c by 0.20%.", "The moments are too weak for a slope, at 0.048 μB per atom. From the squeezed cell to the stretched one, the integral of the spin density's size is 0.000, 0.048 and 0.083 μB per atom.", "In this method a strain lowers the structure's energy, so it is mechanically unstable, and these results are for it with its symmetry kept.", "The remaining notes are on the crystal's structure and ground state.", "The magnetic order is undecided, since the lowest states are too close to rank with confidence. DFT often gives a metal weak moments that the real one lacks, so this one's may not be real."]}, "run_times": {"this_property": ["r²SCAN relaxation in a fixed cell, 10 runs (8 atoms, 594 k-points, spin-polarised): from 48 s (2 steps) to 3.5 min (3 steps) on 16 vCPUs, summing to 18 min."]}}